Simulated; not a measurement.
{"formula": "Na2HgTe2", "space_group": "Ibam", "property": "spin–orbit splittings at the band edges", "method": {"name": "r²SCAN with spin–orbit coupling", "program": "dft", "known_error": "In our tests on 11 semiconductors with no atom heavier than tellurium, r²SCAN's split-off energies were typically 5% under the measured ones (in Carrier and Wei, arXiv:cond-mat/0403409), while its gaps are usually too narrow, and its spin splittings have had only one test against measurement (Sakano et al., arXiv:1205.3005)."}, "notes": ["The bands, and so the gap, were made self-consistent with spin–orbit coupling, with no atom moved.", "The crystal has an inversion, which with time reversal keeps every level twofold, so no band's spins are split.", "Coordinates of k are in the reciprocal axes of the conventional cell.", "The remaining notes are on the crystal's structure and ground state.", "Without spin–orbit coupling, a narrow gap in r²SCAN+rVV10 of a compound of Sb, Te, Hg or Tl can be too wide as well as too narrow.", "With spin–orbit coupling a gap in r²SCAN+rVV10 is usually too narrow, so it needn't be nearer the real one than the gap without."], "values": {"r²SCAN_gap_without_the_coupling_eV": 0.84, "r²SCAN_gap_with_the_coupling_eV": 0.65, "valence_top_at": "Γ", "conduction_bottom_at": "zone-boundary point k = (0, 1, 0)", "valence_split_off_energy_eV": 0.77, "valence_spin_splitting_meV": 0, "valence_spin_splitting_coefficient_α_eV_Å": 0, "conduction_spin_splitting_meV": 0, "conduction_spin_splitting_coefficient_α_eV_Å": 0}, "structure": {"cell": {"a": 7.252, "b": 12.489, "c": 6.73}, "sites": [["Na", "8j", 0.1668, 0.3748, 0], ["Hg", "4a", 0, 0, 0.25], ["Te", "8j", 0.2339, 0.1293, 0]], "relaxed_in": "r²SCAN+rVV10", "starting_structure": "a calculated one from the Alexandria database"}, "ground_state": {"method": "r²SCAN+rVV10", "program": "dft", "energy_above_hull_meV_per_atom": 16, "magnetic_order": "none"}, "notes_on_the_results": {"notes": ["Without the coupling, the valence edge at Γ has three levels within 179 meV. With it, the second pair of levels there lies 119 meV lower than the first, and the third 838 meV lower. That fits one threefold level which the crystal field has split, with a split-off energy of 766 meV, though the levels' orbitals weren't examined.", "Without the coupling, the conduction edge isn't a threefold level that lies clear of the other bands, so it gets no split-off energy."]}, "run_times": {"this_property": ["r²SCAN single point, 2 runs (10 atoms): 7 s (32 k-points) and 18 s (135 k-points) on 4 vCPUs (Intel Xeon).", "r²SCAN single point with band energies (10 atoms, 75 k-points, bands at 96 k-points): 14 s on 16 vCPUs (Intel Xeon).", "r²SCAN single point with band energies (10 atoms, 75 k-points, bands at 18 k-points): 14 s on 4 vCPUs (Intel Xeon).", "r²SCAN+SOC single point with band energies (10 atoms, 72 k-points, with a search for the band edges over many further k-points): 17 s on 16 vCPUs (Intel Xeon).", "Together these used 11 vCPU-minutes."]}}